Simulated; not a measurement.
{"material": "amorphous SiO₂/largely crystalline HfO₂ with an oxide layer of Ta, at 3.6×10¹⁴ cations/cm²", "family": "thinner and thicker dipole layers between amorphous silica and largely crystalline hafnia", "design": {"dopant": "Ta", "codopant": null, "share": 50, "cations": 4}, "added_cations_1e14_per_cm2": {"Ta": 3.63}, "method": "Learned potentials made this structure. NEP89 quenched the two films, and PET-MAD relaxed them, and then, with every mass set to 25 u, melted the middle of the stack at 5000 K, held it at 3200 K for 4.5 ps, cooled it to 1400 K in 9 ps and then to 100 K, and relaxed it. r²SCAN at 500 eV (PAW, Γ point, dipole correction) then relaxed it for up to 12 steps, towards 0.12 eV/Å. Atoms tagged 0 stayed where the potentials put them, and those tagged 2 moved as one body. The undoped stacks' and crystalline oxides' values were calculated beforehand in the DFT code, with the same PAW files. A threshold shift is the vacuum step of a blank, which is the same stack with a layer of HfO₂, less this stack's. The blank's layer has as many cations as this one. What HSE06 adds to the blank is taken from a blank with eight. No cell was tested for whether bonds still join the silica to the hafnia.", "check_against_measurements": "At this dose the method failed its check. With La, Al and Y, mean shifts from the blank were 0.165 V off, where predicting no shift gives 0.166, though the three came out in the measured order. From the stack with no layer, which wasn't the check's zero, they were 0.05 V off. The measured values were interpolated or scaled from other doses, and the other elements and quantities are unchecked at this one. Measured with Ta alone, in other stacks: about +0.1 V from a cap of unknown dose (Sato et al., VLSI Symposium 2008).", "limits": "There is no silicon channel, gate metal or fixed charge, and the layer was put at the interface by hand. The potentials have no explicit long-range electrostatics. PET-MAD's energies favour large dipoles more than r²SCAN's do, so it probably exaggerates differences between layers. The slab's free faces can set its gap. The melt's height is fixed by an assumed volume for each oxide, which the added thickness mostly repeats.", "note": "This is one small glass. Its step scatters from glass to glass by 0.6 to 1.2 V, depending on the layer, so only the mean of many is a prediction. A state's shares are as the DFT code divides it among the atoms, and another division would give other shares.", "zero_of_the_shifts": "The blank only adds HfO₂ to HfO₂, which should shift nothing, yet its vacuum step lies 0.21 ± 0.05 V from that of the stack with no layer, for an unknown cause. So the zero of these shifts is unsure by about that much, and those from the blank were mostly more negative than the measured ones.", "threshold_shift_of_all_cells_V": {"mean": -0.264, "standard_error": 0.068, "cells": 128, "mean_from_the_stack_with_no_layer": -0.051}, "r2SCAN": {"vacuum_step_hafnia_less_silica_eV": -1.608, "slab_gap_eV": 4.201, "highest_filled_state_shares": {"Si": 0.0, "O": 0.95, "Hf": 0.05, "Ta": 0.0}, "lowest_empty_state_shares": {"Si": 0.02, "O": 0.32, "Hf": 0.05, "Ta": 0.61}, "threshold_shift_V": 0.049, "largest_force_left_eV_per_angstrom": 0.115, "dopants": {"Ta": {"effective_coordination_number": 4.68, "oxygen_bond_angstrom": 1.91, "share_of_its_oxygens_on_Si": 0.4, "share_of_its_oxygens_on_Hf": 0.7}}, "Si_O_Si_bridges": 43, "oxygens_on_one_Si": 10, "O_O_bonds": 0}, "structure_from_the_learned_potentials": {"cell_angstrom": [10.5, 10.5, 28.0], "elements": "Si O Si O Si O Si Si O O O Si O Si O O O Si O O O O Si O Si O O O O Si O O O O O O Si Si Si Si Si O O O O O Si O O O O O O O O O Si O O O Si Si O O O Si O Si O O Si Si O O Hf Hf O O Hf O Hf O O O O Hf Hf O Hf O Hf O O Hf O O O O O Hf O Hf O O O O Hf O O O O Hf O O Hf O O Hf Hf O O Hf O Hf Hf O Hf O O O Hf O O O Hf O O O O O O Hf Hf O O Ta O O Ta O O O O O O Ta O Ta", "tags": "01010000111111011111110110011001001011101000011110000010000101001101001012122112212112211222111221112121111122121111221112221212122122122212122211111111111111", "positions_angstrom": [[3.743, 9.258, 7.184], [4.988, 4.172, 10.564], [0.996, 9.025, 6.342], [3.623, 1.882, 10.85], [5.669, 6.847, 7.35], [3.729, 0.395, 7.397], [1.188, 6.043, 6.023], [9.689, 3.949, 5.791], [7.598, 9.416, 12.46], [1.991, 8.336, 12.318], [9.269, 3.605, 12.932], [8.72, 1.176, 9.238], [1.124, 7.462, 10.075], [1.597, 4.312, 10.607], [6.398, 7.084, 8.775], [5.799, 5.151, 12.873], [3.32, 2.771, 13.27], [6.133, 5.199, 14.447], [0.206, 4.653, 9.876], [8.641, 10.292, 10.037], [6.173, 6.694, 15.006], [1.37, 3.032, 11.579], [3.985, 4.706, 6.144], [6.991, 3.078, 11.79], [2.535, 2.007, 12.067], [5.349, 4.508, 5.218], [6.988, 3.467, 7.052], [9.011, 2.362, 10.326], [1.863, 0.584, 12.516], [10.188, 5.199, 8.457], [9.614, 4.097, 7.419], [10.196, 9.393, 11.865], [8.946, 6.193, 8.742], [3.477, 3.138, 6.383], [2.188, 5.591, 11.444], [4.702, 2.614, 8.464], [6.265, 4.488, 11.475], [10.22, 6.355, 14.154], [4.04, 3.103, 9.838], [4.295, 1.884, 7.08], [8.54, 2.612, 11.869], [2.595, 9.152, 6.034], [4.532, 5.652, 7.394], [8.241, 4.316, 5.086], [0.747, 9.041, 7.953], [2.668, 3.89, 9.472], [1.362, 6.976, 11.637], [8.312, 7.824, 10.587], [0.127, 6.476, 12.59], [8.18, 1.117, 6.048], [0.695, 7.567, 5.676], [9.844, 1.242, 8.057], [0.072, 10.287, 5.854], [0.232, 5.026, 5.205], [1.685, 9.973, 10.233], [2.716, 5.594, 5.619], [6.854, 4.629, 5.901], [5.634, 1.477, 6.267], [7.288, 1.22, 8.459], [4.944, 4.416, 15.328], [9.772, 1.103, 6.406], [8.681, 9.236, 11.247], [5.046, 8.304, 6.847], [3.22, 8.6, 8.577], [7.266, 5.454, 10.666], [7.706, 6.65, 9.67], [6.85, 6.189, 6.41], [1.71, 8.725, 9.204], [0.929, 5.877, 7.634], [10.278, 2.436, 5.607], [1.287, 9.744, 11.793], [7.044, 1.832, 6.962], [9.16, 3.682, 16.908], [3.1, 3.071, 20.901], [6.335, 0.844, 16.589], [1.851, 6.562, 22.488], [5.954, 4.817, 22.911], [8.665, 1.216, 12.662], [3.55, 10.042, 18.701], [0.704, 4.813, 22.914], [1.851, 3.065, 22.488], [3.833, 3.173, 17.142], [8.349, 3.064, 20.902], [6.588, 2.698, 17.563], [7.432, 4.336, 14.863], [9.763, 8.313, 21.383], [7.101, 3.065, 22.488], [10.259, 1.943, 15.152], [2.695, 2.831, 18.778], [0.707, 8.313, 22.908], [4.513, 8.317, 21.383], [5.628, 10.066, 21.098], [7.001, 9.522, 15.43], [5.403, 4.483, 17.514], [7.73, 1.544, 15.199], [0.706, 1.315, 22.91], [8.348, 6.568, 20.901], [9.435, 1.515, 19.176], [1.652, 9.807, 15.853], [5.568, 8.038, 16.3], [3.147, 4.818, 22.86], [8.408, 6.588, 18.741], [0.377, 6.561, 21.098], [4.328, 8.242, 19.355], [1.953, 0.808, 18.351], [2.324, 8.371, 17.973], [8.807, 10.145, 18.811], [9.403, 8.276, 19.345], [0.379, 3.065, 21.097], [3.098, 10.064, 20.9], [9.737, 6.63, 17.218], [9.764, 4.813, 21.384], [1.83, 4.849, 19.002], [7.094, 5.001, 18.573], [0.804, 0.958, 16.604], [9.775, 9.937, 17.081], [8.398, 1.318, 22.859], [1.85, 10.063, 22.485], [9.001, 8.193, 15.995], [1.074, 2.956, 17.487], [4.243, 1.378, 19.286], [9.764, 1.316, 21.384], [5.956, 1.315, 22.913], [7.1, 6.566, 22.486], [8.273, 3.227, 18.639], [3.148, 8.315, 22.858], [3.169, 6.507, 18.716], [3.148, 1.317, 22.853], [7.446, 7.8, 17.372], [8.395, 4.816, 22.856], [4.513, 4.816, 21.384], [9.601, 4.836, 19.183], [8.399, 8.316, 22.86], [8.348, 10.067, 20.902], [0.482, 4.886, 17.474], [5.627, 3.066, 21.099], [3.098, 6.566, 20.901], [5.956, 8.318, 22.91], [7.075, 0.117, 18.261], [0.375, 10.064, 21.098], [4.336, 4.699, 19.209], [4.516, 1.315, 21.382], [7.102, 10.066, 22.489], [5.627, 6.567, 21.096], [2.341, 1.733, 15.55], [8.087, 10.494, 13.992], [5.054, 1.406, 15.096], [8.753, 6.927, 14.47], [3.792, 2.686, 15.106], [9.538, 9.631, 14.562], [4.817, 9.916, 17.087], [0.598, 7.448, 15.02], [4.804, 6.464, 17.408], [10.429, 4.901, 14.94], [2.038, 6.142, 16.892], [9.131, 3.376, 14.88], [3.774, 7.994, 15.318], [2.112, 8.038, 16.069]]}, "structure_after_r2SCAN": {"cell_angstrom": [10.5, 10.5, 28.0], "elements": "Si O Si O Si O Si Si O O O Si O Si O O O Si O O O O Si O Si O O O O Si O O O O O O Si Si Si Si Si O O O O O Si O O O O O O O O O Si O O O Si Si O O O Si O Si O O Si Si O O Hf Hf O O Hf O Hf O O O O Hf Hf O Hf O Hf O O Hf O O O O O Hf O Hf O O O O Hf O O O O Hf O O Hf O O Hf Hf O O Hf O Hf Hf O Hf O O O Hf O O O Hf O O O O O O Hf Hf O O Ta O O Ta O O O O O O Ta O Ta", "tags": "01010000111111011111110110011001001011101000011110000010000101001101001012122112212112211222111221112121111122121111221112221212122122122212122211111111111111", "positions_angstrom": [[3.743, 9.258, 7.184], [4.97, 4.15, 10.586], [0.996, 9.025, 6.342], [3.602, 1.853, 10.81], [5.669, 6.847, 7.35], [3.729, 0.395, 7.397], [1.188, 6.043, 6.023], [9.689, 3.949, 5.791], [7.622, 9.46, 12.445], [2.023, 8.338, 12.288], [9.243, 3.668, 12.902], [8.722, 1.185, 9.233], [1.142, 7.459, 10.051], [1.604, 4.316, 10.6], [6.398, 7.084, 8.775], [5.877, 5.177, 12.836], [3.377, 2.785, 13.204], [6.191, 5.284, 14.407], [0.21, 4.664, 9.88], [8.66, 10.303, 10.034], [6.222, 6.796, 14.917], [1.375, 3.039, 11.579], [3.985, 4.706, 6.144], [6.993, 3.049, 11.765], [2.542, 2.003, 12.045], [5.349, 4.508, 5.218], [6.988, 3.467, 7.052], [9.017, 2.395, 10.29], [1.866, 0.587, 12.509], [10.188, 5.199, 8.457], [9.614, 4.097, 7.419], [10.212, 9.371, 11.846], [8.946, 6.193, 8.742], [3.477, 3.138, 6.383], [2.214, 5.592, 11.43], [4.702, 2.614, 8.464], [6.281, 4.466, 11.445], [10.28, 6.415, 14.113], [4.031, 3.092, 9.832], [4.295, 1.884, 7.08], [8.561, 2.643, 11.836], [2.595, 9.152, 6.034], [4.532, 5.652, 7.394], [8.241, 4.316, 5.086], [0.747, 9.041, 7.953], [2.666, 3.887, 9.461], [1.391, 6.981, 11.604], [8.29, 7.822, 10.591], [0.145, 6.494, 12.541], [8.18, 1.117, 6.048], [0.695, 7.567, 5.676], [9.844, 1.242, 8.057], [0.072, 10.287, 5.854], [0.232, 5.026, 5.205], [1.686, 9.98, 10.223], [2.716, 5.594, 5.619], [6.854, 4.629, 5.901], [5.634, 1.477, 6.267], [7.288, 1.22, 8.459], [4.981, 4.512, 15.263], [9.772, 1.103, 6.406], [8.693, 9.235, 11.233], [5.046, 8.304, 6.847], [3.22, 8.6, 8.577], [7.279, 5.411, 10.613], [7.705, 6.646, 9.663], [6.85, 6.189, 6.41], [1.715, 8.732, 9.197], [0.929, 5.877, 7.634], [10.278, 2.436, 5.607], [1.299, 9.743, 11.782], [7.044, 1.832, 6.962], [9.25, 3.762, 16.867], [3.211, 3.148, 20.834], [6.398, 0.939, 16.54], [1.962, 6.639, 22.42], [6.065, 4.894, 22.844], [8.754, 1.251, 12.616], [3.641, 10.117, 18.642], [0.816, 4.89, 22.846], [1.963, 3.142, 22.42], [3.945, 3.226, 17.082], [8.46, 3.141, 20.834], [6.683, 2.767, 17.524], [7.478, 4.442, 14.912], [9.874, 8.39, 21.316], [7.212, 3.142, 22.42], [10.311, 2.016, 15.135], [2.809, 2.918, 18.715], [0.818, 8.39, 22.84], [4.625, 8.394, 21.316], [5.739, 10.143, 21.03], [7.078, 9.598, 15.395], [5.505, 4.553, 17.449], [7.795, 1.632, 15.143], [0.817, 1.392, 22.843], [8.459, 6.645, 20.833], [9.544, 1.591, 19.096], [1.744, 9.895, 15.798], [5.64, 8.12, 16.243], [3.258, 4.895, 22.792], [8.502, 6.662, 18.676], [0.488, 6.638, 21.03], [4.437, 8.319, 19.283], [2.054, 0.892, 18.292], [2.415, 8.446, 17.917], [8.917, 10.22, 18.75], [9.501, 8.348, 19.278], [0.49, 3.142, 21.03], [3.209, 10.141, 20.832], [9.833, 6.71, 17.162], [9.875, 4.89, 21.317], [1.933, 4.933, 18.949], [7.191, 5.071, 18.508], [0.894, 1.044, 16.559], [9.887, 9.988, 17.028], [8.509, 1.395, 22.792], [1.961, 10.14, 22.417], [9.068, 8.275, 15.95], [1.18, 3.046, 17.436], [4.357, 1.448, 19.215], [9.875, 1.392, 21.316], [6.067, 1.392, 22.845], [7.211, 6.643, 22.419], [8.367, 3.305, 18.588], [3.259, 8.392, 22.79], [3.271, 6.593, 18.641], [3.259, 1.394, 22.785], [7.519, 7.853, 17.313], [8.506, 4.893, 22.788], [4.625, 4.893, 21.317], [9.699, 4.913, 19.126], [8.51, 8.393, 22.792], [8.459, 10.144, 20.834], [0.583, 4.962, 17.432], [5.738, 3.142, 21.031], [3.21, 6.642, 20.833], [6.068, 8.395, 22.843], [7.194, 0.173, 18.167], [0.486, 10.141, 21.03], [4.438, 4.759, 19.137], [4.627, 1.392, 21.314], [7.213, 10.142, 22.421], [5.738, 6.644, 21.029], [2.404, 1.833, 15.491], [8.146, 10.544, 13.947], [5.124, 1.475, 15.026], [8.827, 7.006, 14.444], [3.869, 2.761, 15.039], [9.613, 9.705, 14.505], [4.899, 9.999, 17.029], [0.699, 7.502, 14.936], [4.903, 6.534, 17.347], [10.486, 4.957, 14.877], [2.126, 6.231, 16.841], [9.168, 3.436, 14.853], [3.851, 8.072, 15.26], [2.19, 8.125, 16.002]]}, "run_times": ["melt and quench of 2 cells with the learned potential PET-MAD, 64 runs (158 atoms): 1,997 to 5,531 s each on 4 vCPUs (AMD EPYC, Intel Xeon).", "r²SCAN relaxation, 128 runs (158 atoms): 118 to 1,079 s each on 16 vCPUs (AMD EPYC, Intel Xeon).", "HSE06 single point, 4 runs (158 atoms): 459 to 984 s each on 16 vCPUs (AMD EPYC, Intel Xeon)."]}